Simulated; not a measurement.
{"formula": "Y2Sc2Si2O", "space_group": "I4/mmm", "property": "magnetic moments under pressure", "method": {"name": "r²SCAN, from cells of slightly less and more volume with the shape and atoms relaxed, at 0 K", "program": "dft", "known_error": "In our tests of r²SCAN on three strongly magnetic metals, the net moment's fall with pressure was within 12% of the measured one in two of them, but three times too small in YFe₂, and in 29 crystals whose d ln m/d ln V was 1 or more, another meta-GGA found no magnetic order in half, and typically differed by a factor of two in the rest."}, "notes": ["The remaining notes are on the crystal's structure and ground state.", "r²SCAN can give a metal moments that are too large, or that the real one lacks, and can choose the wrong order."], "values": {"log_moment_slope_with_log_volume": 0.4, "hydrostatic_bulk_modulus_GPa": 98.4}, "structure": {"cell": {"a": 4.211, "c": 15.444}, "sites": [["Y", "4e", 0, 0, 0.1741], ["Sc", "4c", 0, 0.5, 0], ["Si", "4e", 0, 0, 0.3708], ["O", "2a", 0, 0, 0]], "relaxed_in": "r²SCAN", "starting_structure": "a guess, made by putting other elements into another crystal's structure, and relaxing or resizing it with learned potentials"}, "ground_state": {"method": "r²SCAN", "program": "dft", "energy_above_hull_meV_per_atom": 0, "magnetic_order": "ferromagnetic"}, "notes_on_the_results": {"notes": ["With 2% less and more volume (steps of 0.02 in ln V), and the shape and atoms relaxed, in the same magnetic order, the pressure changes by +2.05 and −1.89 GPa, which is a bulk modulus of 98.4 GPa. Each 1% of volume changes a by 0.29% and c by 0.43%.", "The integral of the spin density's size, which is 0.26 μB per atom, changes by −0.77% when squeezed and by +0.82% when stretched, so d ln m/d ln V is 0.40. The net moment changes by −0.009 and +0.009 μB per formula unit."]}, "run_times": {"this_property": ["r²SCAN relaxation in a fixed cell, 5 runs (7 atoms, 800 k-points, spin-polarised): from 13 s (2 steps) to 22 s (3 steps) on 16 vCPUs (AMD EPYC), summing to 88 s."]}}